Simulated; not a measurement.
{"formula": "Y2CdS4", "space_group": "Fd-3m", "property": "spin–orbit splittings at the band edges", "method": {"name": "r²SCAN with spin–orbit coupling", "program": "dft", "known_error": "In our tests on 11 semiconductors with no atom heavier than tellurium, r²SCAN's split-off energies were typically 5% under the measured ones (in Carrier and Wei, arXiv:cond-mat/0403409), while its gaps are usually too narrow, and its spin splittings have had only one test against measurement (Sakano et al., arXiv:1205.3005)."}, "notes": ["The bands, and so the gap, were made self-consistent with spin–orbit coupling, with no atom moved.", "The crystal has an inversion, which with time reversal keeps every level twofold, so no band's spins are split.", "The remaining notes are on the crystal's structure and ground state.", "The gap in r²SCAN+rVV10 is typically 20 to 30% too narrow, by our tests."], "caution": "The crystal's structure or ground state is in some doubt; see the notes after the results.", "values": {"r²SCAN_gap_without_the_coupling_eV": 1.56, "r²SCAN_gap_with_the_coupling_eV": 1.54, "valence_top_at": "Γ", "conduction_bottom_at": "Γ", "valence_split_off_energy_eV": 0.091, "valence_spin_splitting_meV": 0, "valence_spin_splitting_coefficient_α_eV_Å": 0, "conduction_spin_splitting_meV": 0, "conduction_spin_splitting_coefficient_α_eV_Å": 0}, "structure": {"origin_choice": 2, "cell": {"a": 11.206}, "sites": [["Y", "16c", 0, 0, 0], ["Cd", "8b", 0.375, 0.375, 0.375], ["S", "32e", 0.2434, 0.2434, 0.2434]], "relaxed_in": "r²SCAN+rVV10", "starting_structure": "a calculated one from the Materials Project"}, "ground_state": {"method": "r²SCAN+rVV10", "program": "dft", "energy_above_hull_meV_per_atom": 6, "magnetic_order": "none"}, "notes_on_the_results": {"notes": ["Without the coupling, the valence edge at Γ is a threefold level. With it, the edge there is fourfold, counting spins, and a twofold level lies 91 meV lower, which is the split-off energy.", "Without the coupling, the conduction edge isn't a threefold level that lies clear of the other bands, so it gets no split-off energy.", "The remaining notes are on the crystal's structure and ground state.", "Learned potentials relaxed some other structures of this formula and put them higher, and DFT didn't calculate them, so one may still be lower."]}, "run_times": {"this_property": ["r²SCAN single point, 2 runs (14 atoms): 7 s (3×3×3 k-mesh) and 7 s (5×5×5 k-mesh) on 4 vCPUs (AMD EPYC).", "r²SCAN single point with band energies, 2 runs (14 atoms, 3×3×3 k-mesh): 6 s (bands at 20 k-points) and 6 s (bands at 2 k-points) on 4 vCPUs (AMD EPYC).", "r²SCAN+SOC single point with band energies (14 atoms, 3×3×3 k-mesh, with a search for the band edges over many further k-points): 8 s on 16 vCPUs (AMD EPYC).", "Together these used 3.9 vCPU-minutes."]}}